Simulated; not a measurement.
{"formula": "Ca3La4Co2", "space_group": "C2/m", "property": "magnetic moments under pressure", "method": {"name": "r²SCAN, from cells of slightly less and more volume with the shape and atoms relaxed, at 0 K", "program": "dft", "known_error": "In our tests of r²SCAN on three strongly magnetic metals, the net moment's fall with pressure was within 12% of the measured one in two of them, but three times too small in YFe₂, and in 29 crystals whose d ln m/d ln V was 1 or more, another meta-GGA found no magnetic order in half, and typically differed by a factor of two in the rest."}, "notes": ["The remaining notes are on the crystal's structure and ground state.", "r²SCAN puts the magnetic metals Cr, Fe and Co too low in energy beside many of their compounds, so one that has been made can seem unstable, most of all where that element is among its competing phases."], "caution": "Some of these results are doubtful; see the notes after them.", "structure": {"cell": {"a": 18.987, "b": 3.896, "c": 9.745, "beta": 116.62}, "sites": [["Ca", "2a", 0, 0, 0], ["Ca", "4i", 0.3613, 0, 0.1693], ["La", "4i", 0.0822, 0, 0.4449], ["La", "4i", 0.2842, 0, 0.6976], ["Co", "4i", 0.3251, 0, 0.431]], "relaxed_in": "r²SCAN", "starting_structure": "a calculated one from the Alexandria database"}, "values": {"log_moment_slope_with_log_volume": 8.67, "hydrostatic_bulk_modulus_GPa": 18.9}, "ground_state": {"method": "r²SCAN", "program": "dft", "energy_above_hull_meV_per_atom": 98, "magnetic_order": "ferromagnetic", "kind_of_order_is_decided_in_this_method": false}, "notes_on_the_results": {"notes": ["With 2% less and more volume (steps of 0.02 in ln V), and the shape and atoms relaxed, in the same magnetic order, the pressure changes by +0.38 and −0.37 GPa, which is a bulk modulus of 18.9 GPa. Each 1% of volume changes a by 0.49%, b by 0.22% and c by 0.25%, and the angles too.", "The integral of the spin density's size, which is 0.15 μB per atom, changes by −16.62% when squeezed and by +18.05% when stretched, so d ln m/d ln V is 8.67. The net moment changes by −0.040 and +0.049 μB per formula unit.", "Its elastic constants didn't settle whether the structure is mechanically stable, and these results are for it with its symmetry kept.", "The remaining notes are on the crystal's structure and ground state.", "The magnetic order is undecided, since the lowest states are too close to rank with confidence. DFT often gives a metal weak moments that the real one lacks, so this one's may not be real."]}, "run_times": {"this_property": ["r²SCAN relaxation in a fixed cell, 9 runs (9 atoms, 320 k-points, spin-polarised): from 1.8 min (1 step) to 6.7 min (4 steps) on 16 vCPUs (Intel Xeon), summing to 37 min."]}}